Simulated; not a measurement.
{"formula": "Na3Tm2ScO6", "space_group": "C2/m", "property": "effective masses", "method": {"name": "r²SCAN without spin–orbit coupling or phonons, as the bare bands' conductivity masses, averaged over each edge's carriers at 300 K", "program": "Our DFT code and BoltzTraP2 26.3.1", "known_error": "We have no test with 4f electrons in the core, and in our tests against HSE06 with spin–orbit coupling, r²SCAN's mean masses were 8% off for the electrons of 12 semiconductors and 13% off for the holes of nine, which were mostly too light."}, "notes": ["A carrier's mass is the harmonic mean over directions.", "The distance to the next band is the least at one k-point, among the states within 0.1 eV of the edge.", "Real 4f levels, which are left out, can lie within the gap, and then take the place of a band edge.", "Coordinates of k are in the reciprocal axes of the conventional cell.", "The remaining notes are on the crystal's structure and ground state.", "Tm is calculated as trivalent, with its 4f electrons held in the core, so their moment and levels are left out. Its PAW file is pslibrary's, regenerated with an added f projector that was set by agreement with VASP.", "Tm's empty 4f level may really lie below the conduction band, and narrow the gap.", "The gap in r²SCAN is usually too narrow, unless a real 4f level lies inside it."], "values": {"electron_mass_mₑ": 1.1, "electron_masses_by_direction_mₑ": {"along b": 0.91, "at 6° from the normal to the bc plane": 1.1, "at 6° from c": 1.5}, "electron_density_of_states_mass_mₑ": 1.9, "effective_density_of_conduction_states_at_300_K_per_cm3": 6.4e+19, "conduction_bottom_at": "zone-boundary point k = (0, 1, 0)", "distance_to_the_next_conduction_band_eV": 0.48, "hole_mass_mₑ": 2.5, "hole_masses_by_direction_mₑ": {"along a": 2.0, "along b": 2.0, "normal to the ab plane": 4.9}, "hole_density_of_states_mass_mₑ": 5.8, "effective_density_of_valence_states_at_300_K_per_cm3": 3.5e+20, "valence_top_at": "Γ", "distance_to_the_next_valence_band_eV": 0.0}, "structure": {"cell": {"a": 5.672, "b": 9.83, "c": 5.766, "beta": 109.06}, "sites": [["Na", "2a", 0, 0, 0], ["Na", "4g", 0, 0.3376, 0], ["Tm", "4h", 0, 0.1668, 0.5], ["Sc", "2d", 0, 0.5, 0.5], ["O", "4i", 0.2461, 0, 0.707], ["O", "8j", 0.2306, 0.3386, 0.7086]], "relaxed_in": "r²SCAN", "starting_structure": "a calculated one from the Alexandria database"}, "ground_state": {"method": "r²SCAN", "program": "our DFT code", "energy_above_hull_meV_per_atom": 10, "magnetic_order_without_4f_moments": "none"}, "notes_on_the_results": {"notes": ["Two bands meet at the valence top, to within 5 meV."]}, "run_times": {"this_property": ["Our DFT code, r²SCAN single point with band energies, 5 runs (12 atoms, 4×4×4 k-mesh): from 6 s (bands at 262 k-points) to 14 s (bands at 320 k-points) on 16 vCPUs (Intel Xeon), summing to 53 s.", "BoltzTraP2, band interpolation and Boltzmann transport (12 atoms, 9 bands, 634 irreducible k-points): 10 s on 4 vCPUs (AMD EPYC).", "Together these used 15 vCPU-minutes."]}}